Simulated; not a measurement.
{"formula": "Tl2MnSnCl6", "space_group": "R-3", "property": "Mössbauer parameters", "of": {"nucleus": "119Sn"}, "method": {"name": "r²SCAN+rVV10", "program": "dft", "known_error": "In our tests its isomer shifts missed 27 measured ones by 0.12 mm/s on average, and its splittings were typically a quarter off, and too large for tin(II)."}, "notes": ["The parameters are for atoms at rest. Velocities are for the γ ray of 23.87 keV. They are calculated without the U, on the structure and in the magnetic order that r²SCAN+U+rVV10 gave. The splitting has the sign of eQVzz, for the excited level's tabulated quadrupole moment Q of −132 mb (Stone, IAEA, INDC(NDS)-0833, 2021).", "The hyperfine field rests on the calculated magnetic order, leaves out its orbital and dipolar parts, and isn't given as a value. At Sb in Pd₂MnSb it was 15% too large (Phys. Rev. C 13, OSTI 7362589).", "The isomer shift is against CaSnO₃ or SnO₂, from the density at the nucleus by a straight line that is fitted to the measured shifts of 27 sites. How well it ranks similar crystals hasn't been tested.", "Spin–orbit coupling is left out, which can move the gradients at and beside Tl and Sn. In our tests it moved some heavy elements' by next to nothing, and Bi's in Bi₂Se₃ by over half.", "The gradients are those of the magnetic state, whose order, uneven filling of the orbitals or slight distortion can give a site a gradient or an asymmetry that the structure's symmetry forbids.", "The remaining notes are on the crystal's structure and ground state.", "In our tests on five chlorides and bromides, the gap in r²SCAN with a U was up to 1.5 eV too narrow.", "With spin–orbit coupling a gap in r²SCAN+U+rVV10 is usually too narrow, so it needn't be nearer the real one than the gap without.", "r²SCAN+U+rVV10 can choose the wrong magnetic order, or give one to a crystal that really has none."], "structure": {"cell": {"a": 7.49, "c": 17.22}, "sites": [["Tl", "6c", 0, 0, 0.2401], ["Mn", "3a", 0, 0, 0], ["Sn", "3b", 0, 0, 0.5], ["Cl", "18f", 0.0263, 0.437, 0.7499]], "relaxed_in": "r²SCAN+U+rVV10 (U = 1.7 eV on Mn)", "starting_structure": "a calculated one from the Alexandria database"}, "values": {"sites": {"Sn": {"isomer_shift_mm_per_s": 4.34, "quadrupole_splitting_mm_per_s": -0.22, "Vzz_1e21_V_per_m2": 2.61, "asymmetry": 0.08, "Vzz_axis": "along c", "contact_hyperfine_field_T": null}}}, "ground_state": {"method": "r²SCAN+U+rVV10", "program": "dft", "energy_above_hull_meV_per_atom": 42, "magnetic_order": "antiferromagnetic"}, "notes_on_the_results": {"notes": ["At Sn the calculation gives a contact hyperfine field of zero.", "By Löwdin's projections, Sn's valence shell holds 1.94 s and 1.31 p electrons, of which the p orbital along the axis of Vzz holds 0.42 electrons, and the two across it 0.45 each on average. These counts move charge from anions to cations, so they compare only between sites with like neighbours, and to about 0.03 electron. In our tests an imbalance of under 0.2 electron followed the gradient poorly. In a few test crystals an s electron was worth about +3.6 mm/s of shift, and a p electron −0.4."]}, "run_times": {"this_property": ["r²SCAN+rVV10 single point, 2 runs (20 atoms, spin-polarised): 13 s (18 k-points) and 24 s (90 k-points) on 16 vCPUs (Intel Xeon).", "r²SCAN+rVV10 single point with electric field gradients (20 atoms, 90 k-points, spin-polarised): 90 s on 16 vCPUs (Intel Xeon).", "r²SCAN+rVV10 single point (20 atoms, 90 k-points, spin-polarised): 75 s on 16 vCPUs (Intel Xeon).", "Together these used 54 vCPU-minutes."]}}